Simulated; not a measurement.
{"formula": "CaPu2Br6", "space_group": "C2/m", "property": "effective masses", "method": {"name": "r²SCAN+rVV10 without spin–orbit coupling or phonons, as the bare bands' conductivity masses, averaged over each edge's carriers at 300 K", "program": "The DFT code and BoltzTraP2 26.3.1"}, "notes": ["A carrier's mass is the harmonic mean over directions.", "The distance to the next band is the least at one k-point, among the states within 0.1 eV of the edge.", "A density-of-states mass is that of one band with both spins which would hold as many carriers.", "The moments are held in their order, which a real crystal may have lost at 300 K. Another order, even of nearly the same energy, can halve or double a heavy mass.", "Values are capped at 50 mₑ. A heavier mass is only rough, and the interpolation's noise can make it far too light.", "In reality an actinide's 5f bands are much changed by spin–orbit coupling and by correlation, which are left out, so the figures for any edge that is made of them are only a rough guide.", "Coordinates of k are in the reciprocal axes of the conventional cell.", "The remaining notes are on the crystal's structure and ground state.", "A partly filled 5f shell has several states in r²SCAN, and a calculation can end in one that is up to 0.1 eV per atom above the lowest, with another gap and another ranking of the magnetic orders. In our tests, r²SCAN put plutonium's dihalides, Pu₂Cl₅ and Pu₂Br₅ 50 to 150 meV per atom below mixtures of the metal and the trihalide. That is doubtful, since a study of the phase diagram of Pu and PuCl₃ found no lower chloride (Los Alamos report LADC-5728).", "r²SCAN puts the filled 5f levels of plutonium too high and the empty ones too low, so the real gap may be much wider than r²SCAN's, as it was by 1.5 to 2 eV in our tests of three dioxides.", "With spin–orbit coupling a gap in r²SCAN+rVV10 is usually too narrow, so it needn't be nearer the real one than the gap without.", "r²SCAN+rVV10 can choose the wrong magnetic order, or give one to a crystal that really has none."], "caution": "Some of these results are doubtful; see the notes after them.", "structure": {"cell": {"a": 17.324, "b": 4.303, "c": 7.735, "beta": 89.36}, "sites": [["Ca", "2a", 0, 0, 0], ["Pu", "4i", 0.3047, 0, 0.7261], ["Br", "4i", 0.1663, 0, -0.0047], ["Br", "4i", 0.1558, 0, 0.526], ["Br", "4i", 0.4831, 0, 0.7537]], "relaxed_in": "r²SCAN+rVV10", "starting_structure": "a calculated one from the Alexandria database"}, "values": {"electron_mass_mₑ": 0.65, "electron_masses_by_direction_mₑ": {"at 6° from c": 0.41, "along b": 0.56, "at 6° from the normal to the bc plane": 2.5}, "electron_density_of_states_mass_mₑ": 0.51, "effective_density_of_conduction_states_at_300_K_per_cm3": 9.3e+18, "conduction_bottom_at": "Γ", "distance_to_the_next_conduction_band_of_its_spin_eV": 0.08, "distance_to_the_conduction_bottom_of_the_other_spin_eV": 0.74, "hole_mass_mₑ": 24, "hole_masses_by_direction_mₑ": {"along b": 10, "at 24° from c": "over 50", "along [10−1]": "over 50"}, "hole_density_of_states_mass_mₑ": 16, "effective_density_of_valence_states_at_300_K_per_cm3": 1.5e+21, "valence_top_at": "near k = (0, 0.42, 0)", "distance_to_the_next_valence_band_of_its_spin_eV": 0.0, "distance_to_the_valence_top_of_the_other_spin_eV": "over 3"}, "ground_state": {"method": "r²SCAN+rVV10", "program": "dft", "energy_above_hull_meV_per_atom": 12, "magnetic_order": "ferromagnetic", "kind_of_order_is_decided_in_this_method": false}, "notes_on_the_results": {"notes": ["Spin–orbit coupling, which is left out, takes much of r²SCAN+rVV10's gap, so the real masses may be far from these, and even several times lighter.", "Holes, whose edge lies at a point near k = (0, 0.42, 0): 10.1 mₑ along b, 53 at 24° from c and 160 along [10−1], with a harmonic mean of 24.2. Their density-of-states mass, that of one band with both spins which would hold as many carriers as all their valleys do, is 15.5 mₑ. At the edge's own wavevector, the next band of its spin lies 0.04 eV lower. Among the states within 0.1 eV of the edge, that vertical distance falls to zero. The other spin's edge lies about 4.08 eV lower.", "HSE06 puts the valence top near k = (0.33, 0.2, −0.17), so the holes' masses may differ from these.", "The gap of these bands, 0.16 eV, is well under HSE06's, 1.22, so their edges may be other states than the real ones, or have other shapes.", "The remaining notes are on the crystal's structure and ground state.", "The crystal's relaxation moved far from the starting structure.", "The crystal's strongest bonds, judged by their lengths, formed layers before its relaxation, and now form a three-dimensional network.", "The ground state's moments on plutonium are the spins alone, without the orbital moments that spin–orbit coupling brings. The real moments on plutonium, and their order, may be quite different, or they may vanish.", "The magnetic order is undecided, since the lowest states are too close to rank with confidence.", "The gap depends on the order: in r²SCAN+rVV10 and on the same k-points, another state, with opposed spins and no net moment, has a gap that is 0.05 eV wider."], "on_the_method": {"known_error": "We have no test on magnets or on bands as narrow as its holes', whose masses depend strongly on the functional, and whose real carriers often hop as small polarons."}}, "run_times": {"this_property": ["r²SCAN+rVV10 single point with band energies, 7 runs (9 atoms, 160 k-points, spin-polarised): from 69 s (bands at 53 k-points) to 2.2 min (bands at 256 k-points) on 16 vCPUs (Intel Xeon), summing to 11 min.", "BoltzTraP2, band interpolation and Boltzmann transport (9 atoms, 10 bands, 549 irreducible k-points): 34 s on 4 vCPUs (AMD EPYC).", "Together these used 3.0 vCPU-hours."]}}